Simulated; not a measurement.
{"material": "ErAs on 4H-SiC(0001)", "family": "contacts to silicon carbide", "design": {"semiconductor": "4H-SiC", "face": "(0001)", "contact": "ErAs"}, "name": "ErAs on 4H-SiC(0001)", "semiconductor": "4H-SiC", "semiconductor_face": "(0001)", "contact": "ErAs", "contact_structure": "rock salt", "contact_space_group": "Fm-3m", "spin": "none, so any magnetic order is left out", "terminating_element": null, "segregated_element": null, "method": "Periodic cells of alternating semiconductor and contact, each with two interfaces and its own orientation of the contact, which takes the strain. The learned potential PET-MAD chose each cell's endings and arrangement. Our DFT code then relaxed all but the semiconductor's middle in r²SCAN (PAW, 480 eV). A barrier joins r²SCAN's Fermi level to the bulk's HSE06 band edges through the electrostatic potential in that middle, with spin–orbit coupling in the valence edge. It is the named face's, and the interface energy is the mean of that face's and the opposite one's. The interface energy is against the bulk semiconductor and the strained contact, whose strain energy is the learned potential's, at the chemical potentials given, which are in the middle of any range that is left free, and against the pure element for any added atoms. That with no reservoir has each cell at the potentials that favour it least, of those that the two crystals allow. A relaxation has settled once its forces are under 0.12 eV/Å and the next step promises under 0.03 eV, or once they are under 0.35 eV/Å and two steps have gained under 0.03 eV.", "check_against_measurements": {"summary": "This method failed its comparison with measurements on such contacts. Against 8 published barriers of cleanly laid or reacted contacts on bare 6H-SiC, it was 0.39 eV off (root mean square), and 0.18 eV too high on average. Seven more, on oxygen-covered 3C-SiC, were 0.71 eV too low. Over all 15, the difference between two contacts was 0.51 eV off, which is worse than the 0.41 eV of predicting none, and had the right sign in only 12 of 23 pairs that differ by 0.2 eV or more. Most compounds, and interface energies, are unchecked. The calculated gaps are 0.11 to 0.14 eV under the measured ones in Hara's thesis (Kyoto University). So these values are this method's, and aren't known to be a real contact's.", "properties": {}}, "known_limit": "Where our DFT code holds a lanthanide's 4f shell in the core, it uses pslibrary's PAW files with an added f projector. That projector was set by agreement with VASP, so a repeat in VASP isn't wholly independent.", "notes": ["with one cell, the barrier is that of the arrangement found, and another search could give a different one", "on this polar face the barrier is rough, as the potential's slope in the semiconductor's middle is followed in a straight line to the face", "arsenic's chemical potential is against its layers as r²SCAN relaxed them, which lie much further apart than in grey arsenic", "the 4f electrons of Er are held in the core, as for a trivalent atom", "every interface is clean and at 0 K; the search lets the outer 3 to 4 Å of each crystal mix, which for a reactive metal can take up most or all of the contact, as that may be only 11 Å thick", "the search is short and can miss the lowest arrangement, and the barriers have no image lowering or band bending", "the k-mesh is shifted to leave out the zone's centre, so states at a band's very edge aren't sampled; a negative barrier means that the Fermi level lies in the band, and its size is rough", "VASP supplied the band edges' small steps from the k-mesh to the true extrema, and the spin–orbit shift", "the learned potential was given Y in place of Er", "the search could add or remove outer atoms, so the element that meets the contact needn't be the one that usually ends this face"], "electron_barrier_eV": 1.74, "hole_barrier_eV": 1.4, "hse06_band_gap_eV": 3.14, "interface_energy_J_per_m2": 2.07, "interface_energy_with_no_reservoir_J_per_m2": 3.07, "values_are": "means over the cells", "cells_without_a_result": 0, "barrier_standard_error_eV": 0.27, "barrier_standard_error_is": "from the 0.27 eV by which such a contact's cells usually scatter", "chemical_potentials_against_the_elements_eV": {"Si": -0.36, "C": -0.36, "Er": -1.8, "As": -1.8}, "cells": [{"contact_face": "(111)", "contact_strains_percent": [0.2, 0.2], "area_angstrom2": 57.4, "formula": "C63As16Er20Si63", "electron_barrier_eV": 1.74, "hole_barrier_eV": 1.4, "interface_energy_J_per_m2": 2.07, "rough_electron_barrier_at_the_opposite_face_eV": 2.73, "k_mesh": [4, 4, 1], "largest_force_eV_per_angstrom": 0.043, "relaxation_settled": true, "thickest_mixed_layer_angstrom": 0.0, "contact_atoms": 36, "contact_atoms_over_3.6_angstrom_from_the_semiconductors": 28, "structure_from_the_learned_potential": {"lattice_angstrom": [[-1.538, 7.991, 0.0], [-6.152, -5.327, 0.0], [-2.289, 2.229, 38.875]], "species": ["As", "As", "As", "As", "Er", "Er", "Er", "Er", "C", "C", "C", "C", "C", "C", "C", "Si", "Si", "Si", "Si", "Si", "Si", "Si", "C", "C", "C", "C", "C", "C", "C", "Si", "Si", "Si", "Si", "Si", "Si", "Si", "C", "C", "C", "C", "C", "C", "C", "Si", "Si", "Si", "Si", "Si", "Si", "Si", "C", "C", "C", "C", "C", "C", "C", "Si", "Si", "Si", "Si", "Si", "Si", "Si", "C", "C", "C", "C", "C", "C", "C", "Si", "Si", "Si", "Si", "Si", "Si", "Si", "C", "C", "C", "C", "C", "C", "C", "Si", "Si", "Si", "Si", "Si", "Si", "Si", "C", "C", "C", "C", "C", "C", "C", "Si", "Si", "Si", "Si", "Si", "Si", "Si", "C", "C", "C", "C", "C", "C", "C", "Si", "Si", "Si", "Si", "Si", "Si", "Si", "C", "C", "C", "C", "C", "C", "C", "Si", "Si", "Si", "Si", "Si", "Si", "Si", "Er", "Er", "Er", "Er", "As", "As", "As", "As", "Er", "Er", "Er", "Er", "As", "As", "As", "As", "Er", "Er", "Er", "Er", "As", "As", "As", "As", "Er", "Er", "Er", "Er"], "cartesian_positions_angstrom": [[-3.827, -3.239, -14.119], [-0.908, -0.388, -14.114], [-1.436, 3.646, -14.116], [-4.621, 0.894, -13.961], [-6.158, -3.544, -12.42], [-3.194, -1.168, -12.335], [-7.125, 0.689, -12.328], [-3.548, 3.166, -12.331], [-3.08, 5.324, -10.58], [-1.551, 2.615, -10.447], [-4.653, -2.635, -10.446], [-7.649, 2.675, -10.446], [-4.601, 2.662, -10.33], [-6.164, 0.012, -10.332], [-3.089, -0.016, -10.332], [-1.546, 4.397, -9.836], [-4.65, 4.463, -9.833], [-1.505, -0.875, -9.836], [-4.66, -0.879, -9.766], [-3.068, 1.732, -9.766], [-6.124, 1.805, -9.765], [-6.155, -3.555, -9.724], [-4.611, 4.456, -7.902], [-1.557, 4.432, -7.903], [-1.526, -0.903, -7.903], [-4.621, -0.893, -7.852], [-6.154, 1.781, -7.852], [-3.072, 1.771, -7.853], [-6.154, -3.554, -7.846], [-1.537, 6.206, -7.266], [-3.084, 3.551, -7.265], [-3.072, -1.772, -7.265], [-6.164, -1.768, -7.25], [-1.542, 0.871, -7.25], [-6.139, 3.555, -7.249], [-4.615, 0.886, -7.243], [-1.536, 0.881, -5.347], [-3.078, 3.553, -5.355], [-6.157, -1.775, -5.348], [-1.538, 6.211, -5.355], [-3.072, -1.775, -5.354], [-4.614, 0.887, -5.342], [-6.147, 3.555, -5.347], [-6.152, -3.552, -4.732], [-1.542, 4.439, -4.731], [-4.613, -0.89, -4.733], [-6.153, 1.774, -4.733], [-1.536, -0.893, -4.731], [-3.076, 1.776, -4.733], [-4.611, 4.442, -4.732], [-6.152, -3.552, -2.836], [-1.538, 4.44, -2.836], [-4.614, -0.888, -2.836], [-6.152, 1.776, -2.836], [-1.538, -0.888, -2.836], [-3.076, 1.776, -2.836], [-4.614, 4.44, -2.836], [-4.614, -2.664, -2.205], [-6.152, 0.0, -2.205], [-3.076, 0.0, -2.205], [-4.614, 2.664, -2.205], [0.0, 0.0, -2.205], [-1.538, 2.664, -2.205], [-3.076, 5.327, -2.205], [-4.614, -2.664, -0.312], [-6.152, 0.0, -0.312], [-3.076, 0.0, -0.312], [-4.614, 2.664, -0.312], [0.0, 0.0, -0.312], [-1.538, 2.664, -0.312], [-3.076, 5.327, -0.312], [-6.152, -3.552, 0.312], [-1.538, 4.44, 0.312], [-4.614, -0.888, 0.312], [-6.152, 1.776, 0.312], [-1.538, -0.888, 0.312], [-3.076, 1.776, 0.312], [-4.614, 4.44, 0.312], [-6.152, -3.552, 2.199], [-1.538, 4.44, 2.199], [-4.614, -0.888, 2.199], [-6.152, 1.776, 2.199], [-1.538, -0.888, 2.199], [-3.076, 1.776, 2.199], [-4.614, 4.44, 2.199], [-1.538, 0.888, 2.83], [-3.076, 3.552, 2.83], [-6.152, -1.776, 2.83], [-1.538, 6.215, 2.83], [-3.076, -1.776, 2.83], [-4.614, 0.888, 2.83], [-6.152, 3.552, 2.83], [-1.542, 0.889, 4.727], [-3.072, 3.549, 4.728], [-6.149, -1.774, 4.726], [-1.538, 6.217, 4.733], [-3.075, -1.776, 4.726], [-4.61, 0.893, 4.728], [-6.152, 3.554, 4.726], [-6.157, -3.552, 5.345], [-1.535, 4.437, 5.35], [-4.61, -0.881, 5.346], [-6.148, 1.78, 5.351], [-1.541, -0.886, 5.352], [-3.075, 1.777, 5.362], [-4.609, 4.436, 5.345], [-6.161, -3.553, 7.23], [-4.605, 4.436, 7.23], [-4.612, -0.874, 7.232], [-6.145, 1.783, 7.241], [-1.544, -0.882, 7.243], [-1.537, 4.434, 7.241], [-3.076, 1.779, 7.27], [-4.614, -2.66, 7.817], [-3.069, 5.334, 7.866], [-7.688, 2.659, 7.867], [-6.159, 0.006, 7.866], [-4.614, 2.672, 7.894], [-1.534, 2.664, 7.895], [-3.079, 0.002, 7.897], [-4.618, -2.661, 9.674], [-3.066, 5.35, 9.754], [-7.68, 2.644, 9.756], [-6.178, 0.003, 9.756], [-4.61, 2.684, 9.823], [-1.525, 2.653, 9.825], [-3.096, -0.004, 9.829], [-4.625, 4.519, 10.368], [-6.082, -3.582, 10.374], [-4.681, -0.934, 10.373], [-1.556, 4.448, 10.464], [-1.526, -0.878, 10.465], [-6.15, 1.764, 10.464], [-3.076, 1.779, 10.488], [-3.634, -0.375, 12.972], [-0.904, 2.396, 12.978], [-4.665, 3.368, 12.981], [-1.533, 6.235, 13.055], [-3.849, 5.709, 14.61], [-6.978, 3.173, 14.614], [-6.069, -0.837, 14.611], [-3.067, 1.792, 14.732], [-2.288, 4.02, 16.354], [-5.385, 1.35, 16.359], [-1.53, 0.003, 16.358], [-4.605, -2.646, 16.321], [-1.533, 6.231, 18.035], [-4.602, 3.573, 18.02], [-0.754, 2.236, 18.02], [-3.842, -0.43, 18.029], [-3.058, 1.797, 19.724], [-6.15, -0.874, 19.728], [-3.84, 5.778, 19.728], [-6.907, 3.127, 19.716], [-2.299, 4.011, 21.438], [-5.359, 1.362, 21.404], [-1.52, 0.0, 21.404], [-4.623, -2.644, 21.411], [-3.832, -0.427, 23.086], [-0.772, 2.181, 23.114], [-4.643, 3.604, 23.114], [-1.474, 6.246, 23.109]]}, "structure_relaxed_in_r2scan": {"lattice_angstrom": [[-1.538, 7.991, 0.0], [-6.152, -5.327, 0.0], [-2.294, 2.241, 38.526]], "species": ["As", "As", "As", "As", "Er", "Er", "Er", "Er", "C", "C", "C", "C", "C", "C", "C", "Si", "Si", "Si", "Si", "Si", "Si", "Si", "C", "C", "C", "C", "C", "C", "C", "Si", "Si", "Si", "Si", "Si", "Si", "Si", "C", "C", "C", "C", "C", "C", "C", "Si", "Si", "Si", "Si", "Si", "Si", "Si", "C", "C", "C", "C", "C", "C", "C", "Si", "Si", "Si", "Si", "Si", "Si", "Si", "C", "C", "C", "C", "C", "C", "C", "Si", "Si", "Si", "Si", "Si", "Si", "Si", "C", "C", "C", "C", "C", "C", "C", "Si", "Si", "Si", "Si", "Si", "Si", "Si", "C", "C", "C", "C", "C", "C", "C", "Si", "Si", "Si", "Si", "Si", "Si", "Si", "C", "C", "C", "C", "C", "C", "C", "Si", "Si", "Si", "Si", "Si", "Si", "Si", "C", "C", "C", "C", "C", "C", "C", "Si", "Si", "Si", "Si", "Si", "Si", "Si", "Er", "Er", "Er", "Er", "As", "As", "As", "As", "Er", "Er", "Er", "Er", "As", "As", "As", "As", "Er", "Er", "Er", "Er", "As", "As", "As", "As", "Er", "Er", "Er", "Er"], "cartesian_positions_angstrom": [[-3.828, -3.254, -14.048], [-0.899, -0.397, -14.055], [-1.439, 3.64, -14.05], [-4.623, 0.88, -13.862], [-6.156, -3.551, -12.363], [-3.212, -1.237, -12.24], [-7.182, 0.729, -12.226], [-3.487, 3.167, -12.241], [-3.076, 5.328, -10.601], [-1.548, 2.619, -10.457], [-4.646, -2.632, -10.458], [-7.647, 2.677, -10.459], [-4.601, 2.664, -10.317], [-6.156, 0.012, -10.32], [-3.084, -0.009, -10.323], [-1.541, 4.398, -9.823], [-4.647, 4.464, -9.825], [-1.504, -0.868, -9.825], [-4.656, -0.876, -9.749], [-3.064, 1.732, -9.749], [-6.12, 1.809, -9.749], [-6.15, -3.552, -9.718], [-4.609, 4.459, -7.899], [-1.557, 4.435, -7.899], [-1.525, -0.901, -7.9], [-4.619, -0.891, -7.849], [-6.154, 1.782, -7.849], [-3.071, 1.775, -7.849], [-6.152, -3.551, -7.852], [-1.538, 6.21, -7.258], [-3.083, 3.555, -7.257], [-3.071, -1.771, -7.258], [-6.163, -1.767, -7.248], [-1.541, 0.875, -7.248], [-6.139, 3.558, -7.248], [-4.614, 0.889, -7.24], [-1.536, 0.882, -5.348], [-3.079, 3.554, -5.351], [-6.159, -1.775, -5.348], [-1.539, 6.212, -5.351], [-3.074, -1.774, -5.351], [-4.615, 0.889, -5.341], [-6.148, 3.558, -5.348], [-6.152, -3.552, -4.731], [-1.542, 4.44, -4.729], [-4.614, -0.888, -4.732], [-6.153, 1.776, -4.732], [-1.537, -0.891, -4.729], [-3.076, 1.777, -4.731], [-4.612, 4.443, -4.729], [-6.152, -3.552, -2.836], [-1.538, 4.44, -2.836], [-4.614, -0.888, -2.836], [-6.152, 1.776, -2.836], [-1.538, -0.888, -2.836], [-3.076, 1.776, -2.836], [-4.614, 4.44, -2.836], [-4.614, -2.664, -2.205], [-6.152, 0.0, -2.205], [-3.076, 0.0, -2.205], [-4.614, 2.664, -2.205], [0.0, 0.0, -2.205], [-1.538, 2.664, -2.205], [-3.076, 5.327, -2.205], [-4.614, -2.664, -0.312], [-6.152, 0.0, -0.312], [-3.076, 0.0, -0.312], [-4.614, 2.664, -0.312], [0.0, 0.0, -0.312], [-1.538, 2.664, -0.312], [-3.076, 5.327, -0.312], [-6.152, -3.552, 0.312], [-1.538, 4.44, 0.312], [-4.614, -0.888, 0.312], [-6.152, 1.776, 0.312], [-1.538, -0.888, 0.312], [-3.076, 1.776, 0.312], [-4.614, 4.44, 0.312], [-6.152, -3.552, 2.199], [-1.538, 4.44, 2.199], [-4.614, -0.888, 2.199], [-6.152, 1.776, 2.199], [-1.538, -0.888, 2.199], [-3.076, 1.776, 2.199], [-4.614, 4.44, 2.199], [-1.538, 0.888, 2.83], [-3.076, 3.552, 2.83], [-6.152, -1.776, 2.83], [-1.538, 6.215, 2.83], [-3.076, -1.776, 2.83], [-4.614, 0.888, 2.83], [-6.152, 3.552, 2.83], [-1.542, 0.888, 4.734], [-3.072, 3.547, 4.735], [-6.15, -1.774, 4.731], [-1.537, 6.215, 4.741], [-3.075, -1.777, 4.731], [-4.61, 0.893, 4.734], [-6.152, 3.553, 4.731], [-6.156, -3.551, 5.35], [-1.536, 4.435, 5.359], [-4.61, -0.882, 5.35], [-6.147, 1.78, 5.358], [-1.542, -0.886, 5.358], [-3.074, 1.776, 5.371], [-4.609, 4.436, 5.35], [-6.156, -3.555, 7.241], [-4.604, 4.436, 7.241], [-4.612, -0.877, 7.24], [-6.143, 1.781, 7.254], [-1.542, -0.884, 7.256], [-1.536, 4.432, 7.259], [-3.072, 1.776, 7.296], [-4.611, -2.661, 7.827], [-3.068, 5.333, 7.879], [-7.686, 2.657, 7.877], [-6.156, 0.004, 7.877], [-4.614, 2.674, 7.907], [-1.524, 2.661, 7.911], [-3.08, -0.007, 7.908], [-4.609, -2.66, 9.685], [-3.063, 5.35, 9.766], [-7.674, 2.645, 9.762], [-6.174, 0.002, 9.763], [-4.608, 2.688, 9.845], [-1.515, 2.649, 9.86], [-3.096, -0.006, 9.854], [-4.615, 4.531, 10.39], [-6.06, -3.597, 10.386], [-4.693, -0.934, 10.381], [-1.554, 4.452, 10.483], [-1.519, -0.875, 10.479], [-6.147, 1.759, 10.482], [-3.076, 1.78, 10.479], [-3.523, -0.382, 12.858], [-0.983, 2.483, 12.848], [-4.735, 3.252, 12.865], [-1.536, 6.223, 12.96], [-3.849, 5.679, 14.5], [-7.01, 3.176, 14.499], [-6.053, -0.831, 14.49], [-3.07, 1.783, 14.634], [-2.286, 4.014, 16.247], [-5.397, 1.35, 16.248], [-1.535, -0.01, 16.252], [-4.612, -2.652, 16.205], [-1.534, 6.225, 17.88], [-4.607, 3.57, 17.864], [-0.759, 2.23, 17.869], [-3.848, -0.433, 17.872], [-3.062, 1.794, 19.567], [-6.158, -0.878, 19.57], [-3.847, 5.774, 19.569], [-6.91, 3.124, 19.558], [-2.301, 4.01, 21.22], [-5.369, 1.362, 21.192], [-1.526, -0.001, 21.191], [-4.622, -2.648, 21.193], [-3.839, -0.428, 22.864], [-0.78, 2.164, 22.902], [-4.665, 3.612, 22.904], [-1.465, 6.245, 22.899]]}}], "notes_on_the_results": {"notes": ["the search could add or remove atoms at the chemical potentials given, as if from a reservoir, and the interface energy includes what that gained; had the two crystals been their only source, with pure elements left over, the same cells would give 3.07 J/m², or less if those elements reacted in turn"]}, "run_times": ["structure search with the learned potential PET-MAD (162 atoms): 782 s on 16 vCPUs (AMD EPYC).", "r²SCAN relaxation in our DFT code (162 atoms): 110 s on 16 vCPUs (AMD EPYC).", "r²SCAN single point in our DFT code (162 atoms): 435 s on 16 vCPUs (AMD EPYC)."]}